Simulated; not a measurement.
{"formula": "NiC2N4H2", "space_group": "Pnnm", "property": "band gap", "method": {"name": "HSE06, without phonons or spin–orbit coupling", "program": "dft", "known_error": "In our tests on 44 magnetic insulators of 3d metals, HSE06 missed the measured gap, mostly an edge of absorption, by 0.7 eV on average, and was usually too wide."}, "notes": ["The least direct gap is taken within one spin.", "HSE06's band edges were sought on its k-mesh, at points where the ground state's bands lie at or near their edges, and where its own levels pointed to a narrower gap. So a place that symmetry doesn't fix is usually taken from those bands, and is only rough.", "HSE06 can open a false gap in a magnetic chalcogenide, pnictide or intermetallic compound of V, Cr, Fe, Co or Ni that is really a metal, or make a real gap far too wide: in one of our tests three times the measured one.", "Excitations within a partly filled d shell can absorb light far below this gap.", "Coordinates of k are in the reciprocal axes of the conventional cell.", "The remaining notes are on the crystal's structure and ground state.", "r²SCAN can choose the wrong magnetic order, or give one to a crystal that really has none."], "structure": {"cell": {"a": 6.504, "b": 8.609, "c": 3.238}, "sites": [["Ni", "2a", 0, 0, 0], ["C", "4g", 0.174, 0.3418, 0], ["N", "4g", 0.0847, 0.224, 0], ["N", "4g", 0.2844, 0.4675, 0], ["H", "4g", 0.1971, 0.5656, 0]], "relaxed_in": "r²SCAN", "starting_structure": "a measured one from the Crystallography Open Database"}, "values": {"band_gap_eV": 3.94, "gap_type": "between opposite spins", "valence_top_at": "Γ", "conduction_bottom_at": "near k = (0.4, 0, 0.23)", "least_direct_gap_eV": 4.4, "least_direct_gap_at": "Γ"}, "ground_state": {"method": "r²SCAN", "program": "dft", "energy_above_hull_meV_per_atom": 148, "band_gap_eV": 2.13, "magnetic_order": "ferromagnetic"}, "notes_on_the_results": {"notes": ["The valence top is in the majority spin, and the conduction bottom in the other."]}, "run_times": {"this_property": ["HSE06 single point with band energies (18 atoms, 48 k-points, bands at 4 k-points, spin-polarised): 37 s on 16 vCPUs (AMD EPYC)."]}}